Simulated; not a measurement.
{"formula": "Mg4CdS5", "space_group": "P3m1", "property": "Seebeck coefficient against doping and temperature", "of": {"carriers": "holes"}, "method": {"name": "Boltzmann equation at a constant relaxation time, on r²SCAN's bands with spin–orbit coupling", "program": "The DFT code and BoltzTraP2 26.3.1", "known_error": "In our only tests with gaps over 1 eV in r²SCAN, on three oxides and TiCoSb, whose gaps reach 2.2 eV, it fell short of all 14 measured coefficients, typically by a third. Our checks add no k-points between the lines that a note describes, so a value can occasionally be off by several times what they show, above all where many bands cross near an edge, as in a supercell."}, "notes": ["Each mass is that of one parabolic band with as many holes and the same conductivity or Seebeck coefficient.", "While one sign of carrier conducts, the coefficient depends on how the relaxation time changes with energy, and not on its length. The second set of values has scattering in proportion to the density of states, which in doped crystals missed measurements by more, nearly always falling short, and sometimes had the wrong sign.", "The highest power factor is sought among the dopings of 10¹⁷ to 10²¹ per cm³ that give the coefficient the carriers' own sign, and leave the Fermi level within 0.5 eV of the gap.", "Doping only moves the Fermi level in the static crystal's bands, which is crude at 10²¹ per cm³. Phonon drag and polarons are left out, and whether the crystal can be so doped or so heated isn't calculated.", "The remaining notes are on the crystal's structure and ground state.", "The gap in r²SCAN is typically 20 to 30% too narrow, by our tests."], "caution": "Some of these results are doubtful; see the notes after them.", "values": {"net_doping_per_cm3": [1e+18, 1e+19, 1e+20, 1e+21], "seebeck_coefficient_microvolt_per_K": {"300 K": [507, 311, 126, 31], "600 K": [585, 387, 194, 56], "900 K": [633, 435, 241, 82]}, "seebeck_coefficient_with_scattering_by_density_of_states_microvolt_per_K": {"300 K": [474, 281, 112, 21], "600 K": [550, 352, 157, 27], "900 K": [588, 390, 193, 36]}, "seebeck_coefficient_by_axis_microvolt_per_K": {"a": {"300 K": [507, 311, 126, 31], "600 K": [585, 387, 194, 56], "900 K": [633, 435, 241, 81]}, "c": {"300 K": [null, null, null, null], "600 K": [null, null, null, null], "900 K": [null, null, null, null]}}, "conductivity_over_relaxation_time_1e18_per_ohm_m_s": {"300 K": [0.021, 0.21, 2.1, 18], "600 K": [0.021, 0.21, 2.0, 17], "900 K": [0.02, 0.2, 1.9, 16]}, "conductivity_over_relaxation_time_by_axis_1e18_per_ohm_m_s": {"a": {"300 K": [0.031, 0.31, 3.2, 27], "600 K": [0.031, 0.31, 3.1, 25], "900 K": [0.029, 0.29, 2.9, 24]}, "c": {"300 K": [null, null, null, null], "600 K": [null, null, null, null], "900 K": [null, null, null, null]}}, "fermi_level_below_the_valence_band_top_eV": {"300 K": [-0.09, -0.03, 0.06, 0.32], "600 K": [-0.23, -0.11, 0.03, 0.32], "900 K": [-0.39, -0.21, -0.01, 0.3]}, "conductivity_mass_in_electron_masses": {"300 K": [1.4, 1.4, 1.3, 1.6], "600 K": [1.4, 1.4, 1.4, 1.7], "900 K": [1.4, 1.4, 1.5, 1.8]}, "seebeck_mass_in_electron_masses": {"300 K": [1.1, 1.1, 1.0, 1.0], "600 K": [1.0, 1.0, 0.98, 0.95], "900 K": [0.99, 0.99, 0.98, 0.95]}, "highest_power_factor_over_relaxation_time_1e10_W_per_m_K2_s": {"300 K": 3.5, "600 K": 8.1, "900 K": 14}, "doping_at_that_power_factor_per_cm3": {"300 K": 7e+19, "600 K": 2e+20, "900 K": 3e+20}, "seebeck_coefficient_at_that_power_factor_microvolt_per_K": {"300 K": 153, "600 K": 147, "900 K": 148}, "gap_of_these_bands_eV": 2.68}, "structure": {"cell": {"a": 4.055, "c": 32.621}, "sites": [["Mg", "1a", 0, 0, 0], ["Mg", "1a", 0, 0, 0.1967], ["Mg", "1a", 0, 0, 0.3936], ["Mg", "1a", 0, 0, 0.5905], ["Mg", "1a", 0, 0, 0.7954], ["Mg", "1b", "1/3", "2/3", 0.0983], ["Mg", "1b", "1/3", "2/3", 0.2952], ["Mg", "1b", "1/3", "2/3", 0.4921], ["Cd", "1b", "1/3", "2/3", 0.6916], ["Cd", "1b", "1/3", "2/3", 0.8963], ["S", "1a", 0, 0, 0.1215], ["S", "1a", 0, 0, 0.3184], ["S", "1a", 0, 0, 0.5153], ["S", "1a", 0, 0, 0.72], ["S", "1a", 0, 0, 0.9246], ["S", "1b", "1/3", "2/3", 0.023], ["S", "1b", "1/3", "2/3", 0.2199], ["S", "1b", "1/3", "2/3", 0.4168], ["S", "1b", "1/3", "2/3", 0.6134], ["S", "1b", "1/3", "2/3", 0.8181]], "relaxed_in": "r²SCAN", "starting_structure": "a calculated one from the Alexandria database"}, "ground_state": {"method": "r²SCAN", "program": "dft", "energy_above_hull_meV_per_atom": 21, "magnetic_order": "none"}, "notes_on_the_results": {"notes": ["The bands have a gap of 2.68 eV, against a gap of 2.70 eV without spin–orbit coupling.", "The sums count the calculated bands' states within 1.2 eV of the band edges, with BoltzTraP2's limit on the Fermi function's argument (fd._FD_XMAX) set to 60. For the second set, our script finds the mean squared velocity at each energy in bins of 0.005 meV, on up to eight randomly shifted k-meshes.", "BoltzTraP2 interpolated the bands from 262 k-points that symmetry leaves distinct, and misses further points near the edges by about 1 meV. The crystal's lattice planes lie up to 32.6 Å apart, so each k-point near a band edge was put on a line of 16 across the zone, at right angles to those planes. As a check, the sums were repeated with lines of half as many, and with a Fourier series that is smoother from one line to the next, each time with other random shifts. That changes the given tables of Seebeck coefficients and conductivities by 5% or less, with a coefficient's size taken as at least 86 μV/K and at most 500. Any that it changes by over 5%, or doesn't give, is null, as is an axis's coefficient wherever its conductivity is. So is any mass or power factor that rests on one, or itself changes by over 10%, or whose best doping isn't settled.", "The values without an axis are for grains of all orientations side by side. It can conduct under 5% as well along c as it does at best, so the coefficient there is of little use."]}, "run_times": {"this_property": ["r²SCAN+SOC single point with band energies, 3 runs (20 atoms, 36 k-points): from 29 s (bands at 18 k-points) to 45 s (bands at 34 k-points) on 16 vCPUs (AMD EPYC), summing to 1.8 min.", "r²SCAN+SOC single point with band energies (20 atoms, 36 k-points, bands at 221 k-points): 8.5 min on 16 vCPUs (Intel Xeon).", "BoltzTraP2, band interpolation and Boltzmann transport, 3 runs (20 atoms, 46 bands): from 39 s (138 irreducible k-points) to 3.0 min (262 irreducible k-points) on 4 vCPUs (AMD EPYC), summing to 6.0 min.", "Together these used 3.1 vCPU-hours."]}}